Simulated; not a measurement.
{"formula": "MgCl2·4H2O", "space_group": "Pbcn", "property": "refractive index and optical absorption", "method": {"name": "r²SCAN+rVV10 by independent particles, moved to HSE06's gap, without excitons, local fields, phonons or spin–orbit coupling", "program": "dft", "known_error": "In our tests on three crystals of molecules or rare-gas atoms the refractive index was 6 to 9% too high, partly because their relaxed cells are denser than the measured ones."}, "notes": ["The onsets rest on HSE06's gap, which is too narrow in such crystals, and leave out excitons, which lower a real edge and so take back much of that error, or reverse it. In our two tests, that gap lay 0.3 and 0.4 eV above the measured edge of absorption.", "The remaining notes are on the crystal's structure and ground state.", "In a crystal of molecules, the gap in r²SCAN+rVV10 was typically 35 to 45% narrower than by G₀W₀ in our tests."], "structure": {"cell": {"a": 6.894, "b": 8.306, "c": 10.995}, "sites": [["Mg", "4c", 0, 0.1241, 0.25], ["O", "4c", 0, 0.3708, 0.25], ["O", "4c", 0, 0.8774, 0.25], ["O", "8d", 0.2136, 0.1244, 0.1217], ["H", "8d", 0.0712, 0.1938, 0.8046], ["H", "8d", 0.07, 0.4419, 0.3053], ["H", "8d", 0.2257, 0.2166, 0.0673], ["H", "8d", 0.2291, 0.0321, 0.0678], ["Cl", "8d", 0.235, 0.3762, 0.9104]], "relaxed_in": "r²SCAN+rVV10", "starting_structure": "a measured one from the Crystallography Open Database"}, "values": {"refractive_index_at_long_wavelengths": 1.55, "electronic_permittivity": 2.39, "refractive_index_at_589_nm": 1.56, "refractive_index_at_589_nm_by_polarisation": {"along a": 1.52, "along b": 1.58, "along c": 1.58}, "birefringence_at_long_wavelengths": 0.054, "birefringence_at_589_nm": 0.056, "abbe_number": 61, "onset_of_direct_absorption_at_1_per_μm_eV": 7.07, "onset_above_band_gap_eV": 0.11, "onset_of_direct_absorption_at_10_per_μm_eV": 7.67, "direct_absorption_at_589_nm_per_μm": 0, "efficiency_of_an_ideal_solar_cell_0.5_μm_thick_by_direct_absorption_percent": 0.0}, "ground_state": {"method": "r²SCAN+rVV10", "program": "dft", "energy_above_hull_meV_per_atom": 0, "magnetic_order": "none"}, "notes_on_the_results": {"notes": ["Every transition is moved up by 0.98 eV, which makes the least direct gap 6.96 eV, as in HSE06. That is also its band gap.", "The transition across r²SCAN+rVV10's least direct gap, at Γ, is forbidden or nearly so: its Kane energy 2|p|²/m is under 0.01 eV. The first transition at that point whose mean Kane energy is 1 eV or more lies 0.09 eV higher.", "Some polarisation reaches 1 per μm at 7.02 eV, and at 7.24 eV all of them do, a spread of 0.21 eV. By axis, it is first reached at 7.10 eV along a, 7.02 eV along b and 7.24 eV along c.", "Up to 14 eV, the mean ε₂, smoothed by 0.1 eV, has peaks of 3.3 at 11.0 eV and 3.7 at 12.2 eV.", "The remaining notes are on the crystal's structure and ground state.", "Its volume ends 7% smaller than in the measured structure from which it began. The calculation leaves out thermal and zero-point expansion."]}, "run_times": {"this_property": ["HSE06 single point with band energies (60 atoms, 12 k-points, bands at 7 k-points): 31 s on 16 vCPUs (AMD EPYC).", "r²SCAN+rVV10 single point with independent-particle optics (60 atoms, 36 k-points, 271 bands, k·p interpolation between the k-points): 52 s on 16 vCPUs (AMD EPYC).", "r²SCAN+rVV10 single point with independent-particle optics (60 atoms, 36 k-points, 1 k-point for the optics, 107 empty bands): 23 s on 16 vCPUs (Intel Xeon).", "Together these used 28 vCPU-minutes."]}}